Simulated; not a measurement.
{"molecule": "Ti(OMe)3(SMe)", "what": "How (methanethiolato)trimethoxotitanium ionises, takes up an electron and breaks into ions, in the gas", "formula": "C4H12O3STi", "ligands": {"OMe": "methoxo", "SMe": "methanethiolato"}, "about": "Each species is calculated as one molecule in vacuum, in its lowest form found. Molecules are chosen to fill series, and some have never been made.", "series": ["The ions of M(OMe)3(SMe), in the gas", "The ions of Ti(SMe)X3, in the gas", "The ions of Ti(OMe)3X, in the gas", "The ions of Ti(OMe)₄₋ₙ(SMe)ₙ, in the gas", "Ions by the loss of OMe from M(OMe)3(SMe), in the gas", "Ions by the loss of X from Ti(SMe)X3, in the gas", "Ions by the loss of OMe from Ti(OMe)3X, in the gas", "Ions by the loss of SMe from M(OMe)3(SMe), in the gas", "Ions by the loss of SMe from Ti(SMe)X3, in the gas", "Ions by the loss of X from Ti(OMe)3X, in the gas"], "method": {"program": "PySCF 2.15.1, with density fitting. Our own code converges most of its orbitals, by direct minimisation, moves the atoms, and does some of its sums in a faster order.", "structures": "Relaxed in ωB97X-D3(BJ) and def2-TZVP (def2-SVP on C and H past 12 atoms), with core potentials beyond Kr, and with diffuse s and p functions for an anion. Differences of its forces gave the harmonic vibrations. Hirshfeld's charges and spins rest on spherical, spin-restricted Hartree–Fock atoms in their ground configurations, with fractional fillings.", "search": "A neutral's shapes, conformers and spins were searched with the learned potential OrbMol-v2, and then with DFT. Each ion was relaxed in its likely spins, first in def2-SVP, from the neutral's structure, from forms that the potential proposed and, with up to 8 atoms, from stretched and bent ones. SMe⁺ also started with a hydrogen moved on to the radical's N, O or S. An ion is given in the lowest form that any start reached, even if its bonds changed. Other isomers weren't searched for, and may lie lower.", "energies": "Differences of single points on those structures, with all electrons and scalar relativity (X2C), in x2c-TZVPPall with diffuse s, p and d functions (on H, x2c-TZVPall with a diffuse s). Each electronic state is the lowest found in ωB97X-D3(BJ), and the other methods start from it. Open shells are unrestricted, and so is a singlet where that was found to lower it. The main method is ωB97M-V, whose VV10 term is added after convergence, and B2GP-PLYP is a double hybrid. Each species has the spin that is lowest in ωB97M-V, unless all three other functionals put another lower. PBE0, and r²SCAN more so, tend to spread a hole or an extra electron too widely, which makes such ions too stable. An anion counts only if it holds its electron, in ωB97M-V and at its own structure, since the energy of one that doesn't depends on the basis.", "shared_terms": "Every method's value includes the same spin–orbit shift, from two-component X2C with Boettger's screening, in a split-valence basis, with 30% exact and 70% non-collinear Slater exchange, whose spin part is scaled where a transition metal's spin would otherwise change. In tests that scaling itself lowered a state by up to 0.14 eV (2% of an ionisation energy), and which states had it isn't recorded. The shift can also miss much of a degenerate level's lowering, which matters most in small radicals of heavy metals. Adiabatic values and thresholds are for 0 K, with the same unscaled zero-point energies. Vertical ones have none. An affinity is positive where the anion lies below the neutral.", "neutrals_whose_search_was_refined_in_PBE0-D3(BJ)_in_dft": ["Ti(OMe)3(SMe)", "OCH3", "Ti(OMe)3", "SMe"]}, "checks_against_measurements": ["On 24 measured vertical ionisation energies of transition metals' compounds (d⁰ and d¹⁰ halides and oxides, metallocenes and two carbonyls), ωB97M-V is off by a mean of 0.22 eV (2.3%), which passes the limit of 5% that was set beforehand, as do its trends. It had no case like this one, so this counts as unchecked.", "On 23 measured adiabatic ionisation energies of transition metals' compounds (small oxides, carbonyls, Cp compounds and three monofluorides), ωB97M-V is off by a mean of 0.22 eV (2.9%), which passes the limit of 5% that was set beforehand, as do its trends. It had no case like this one, so this counts as unchecked.", "On 36 measured adiabatic electron affinities of transition metals' compounds (mostly oxides and carbonyls, with only two halides), ωB97M-V is off by a mean of 0.20 eV (9.8%), which passes the limit of 12% that was set beforehand, as do its trends. It had no case like this one, so this counts as unchecked.", "On 14 measured vertical detachment energies (two thirds of them of metal halides' closed-shell anions), ωB97M-V is off by a mean of 0.13 eV (2.7%), but that is too few to judge. It gave no value for 1 more. Its mean signed error is -2.0%, and its largest is 0.22 eV. Its differences between related molecules are 17% off, and 5 of the 5 that are clearly not zero have the right sign. The other methods' mean errors are PBE0-D3(BJ) 11.1% on 14, r²SCAN-D4 15.0% on 14, B2GP-PLYP-D3(BJ) 5.4% on 14, CCSD(T) 1.2% on 14.", "On 16 measured thresholds of dissociative ionisation (of halomethanes, three hydrides and three carbonyls), ωB97M-V is off by a mean of 0.25 eV (2.1%), which passes the limit of 3% that was set beforehand, as do its trends. It had no case like this one, so this counts as unchecked.", "Vertical affinities and the other thresholds have no check of their own."], "check_of_the_search": "120 of these molecules, of up to 25 atoms, were drawn at random and calculated again from other starts, with twice the search. Of 63 main-group ones, 59 kept their ionisation energies and adiabatic affinity within 0.05 eV (about 0.5% of an ionisation energy), and in 1 a value changed by over 0.2 eV or only one search found the ion. Of 57 with a transition metal, 54 kept their ionisation energies and adiabatic affinity within 0.05 eV (about 0.5% of an ionisation energy), and in none a value changed by over 0.2 eV or only one search found the ion.", "check_in_a_second_code": "Psi4 1.11 repeated ωB97M-V's single points for 56 small molecules drawn at random, from its own first guess and with no search for the electronic state. Of 99 adiabatic ionisation energies and affinities, 88 agree within 0.02 eV (about 0.2% of an ionisation energy, or 1% of an affinity), and 9 differ by over 0.1 eV. In 8 of those Psi4's total energies are the higher, as they would be if it stopped in a higher state. The median difference is 0.3 meV. ", "doubts": ["For 53 smaller compounds of Ti(IV), ωB97M-V's adiabatic affinities were a median 0.24 eV (14%) above CCSD(T)'s, its covalent bond energies 0.31 eV (8%) below, and its thresholds of attachment 0.37 eV (15%) below. The double hybrid's medians were within about 0.1 eV."], "ionisation": {"vertical_ionisation_energy": {"eV": {"ωB97M-V": 8.32, "PBE0-D3(BJ)": 8.17, "r²SCAN-D4": 8.05, "B2GP-PLYP-D3(BJ)": 8.2}, "agreement": "They agree on its sign, and span 0.27 eV (3% of ωB97M-V's).", "of_which_eV": {"spin–orbit": 0.0}}, "adiabatic_ionisation_energy": {"eV": {"ωB97M-V": 7.78, "PBE0-D3(BJ)": 7.68, "r²SCAN-D4": 7.65, "B2GP-PLYP-D3(BJ)": 7.66}, "agreement": "They agree on its sign, and span 0.13 eV (2% of ωB97M-V's).", "of_which_eV": {"zero-point": -0.01, "spin–orbit": 0.0}}, "the_ion's_relaxation_from_the_neutral's_structure_in_ωB97M-V_eV": -0.52, "the_orbital_that_is_emptied_in_ωB97M-V": {"percent_on": {"S 3p": 82, "O 2p": 6, "H 1s": 5, "Ti 3d": 5}, "rms_radius_Å": 1.6, "without_that_electron_it_is_a": "doublet"}}, "attachment": {"adiabatic_electron_affinity": {"eV": {"ωB97M-V": 1.05, "PBE0-D3(BJ)": 0.87, "r²SCAN-D4": 0.58, "B2GP-PLYP-D3(BJ)": 0.64}, "agreement": "They agree on its sign, and span 0.47 eV (45% of ωB97M-V's).", "of_which_eV": {"zero-point": 0.1, "spin–orbit": 0.0}}, "anion's_vertical_detachment_energy": {"eV": {"ωB97M-V": 1.71, "PBE0-D3(BJ)": 1.49, "r²SCAN-D4": 1.12, "B2GP-PLYP-D3(BJ)": 1.26}, "agreement": "They agree on its sign, and span 0.59 eV (35% of ωB97M-V's).", "of_which_eV": {"spin–orbit": 0.0}}, "the_extra_electron's_orbital_in_the_relaxed_anion_in_ωB97M-V": {"percent_on": {"Ti 3d": 82, "O 2p": 5, "beyond the free atoms' filled and partly filled shells": 8}, "rms_radius_Å": 1.2, "without_that_electron_it_is_a": "singlet"}, "notes": ["At the neutral's structure, Ti(OMe)3(SMe)⁻ isn't bound in these calculations, so no vertical affinity is given.", "With its dipole of 2.6 D in ωB97M-V, the neutral may hold an electron very weakly at its own structure, farther out than these bases reach."]}, "breaking": {"a_threshold_is": "The least energy that an electron has to bring, for two parts at rest in their lowest forms. An ion can appear later than that, since no barrier or rate of breaking is calculated, and attachment happens only at the molecule's resonances, which aren't calculated either. A negative threshold means that the step gives out energy. To break a bond into neutrals or an ion pair, an electron usually has to excite the molecule first, which can take several eV more than the energy given. Only the breaks that are listed were calculated, and another, such as one within a ligand or the loss of H2 or HX, may need less.", "breaks": [{"parts": [{"species": "Ti(OMe)2(SMe)", "name": "(methanethiolato)dimethoxotitanium", "spins": {"Ti(OMe)2(SMe)": "doublet", "Ti(OMe)2(SMe)⁺": "singlet", "Ti(OMe)2(SMe)⁻": "triplet"}, "in_ωB97M-V_eV": {"adiabatic ionisation energy": 6.89, "adiabatic electron affinity": 0.54}}, {"species": "OCH3", "name": "methoxy radical", "spins": {"OCH3": "doublet", "OCH3⁺": "singlet", "OCH3⁻": "singlet"}, "in_ωB97M-V_eV": {"adiabatic ionisation energy, to OCH3⁺ (rearranged)": 7.17, "adiabatic electron affinity": 1.46}, "notes": ["OCH3⁺ has 1 stretched or broken C–H bond (1.89 Å) and 1 new O–H contact at a bonding distance (0.98 Å).", "In the search's def2-SVP, the lowest form with the neutral's bonds is a triplet 3.5 eV higher, which may not be a minimum."]}], "thresholds": [{"bond dissociation energy at 0 K": "Ti(OMe)3(SMe) → Ti(OMe)2(SMe) + OCH3", "eV": {"ωB97M-V": 3.9, "PBE0-D3(BJ)": 3.91, "r²SCAN-D4": 4.15, "B2GP-PLYP-D3(BJ)": 4.27}, "agreement": "They agree on its sign, and span 0.37 eV (9% of ωB97M-V's).", "of_which_eV": {"zero-point": -0.16, "spin–orbit": 0.0}}, {"dissociative ionisation": "e⁻ + Ti(OMe)3(SMe) → Ti(OMe)2(SMe)⁺ + OCH3 + 2 e⁻", "eV": {"ωB97M-V": 10.79, "PBE0-D3(BJ)": 10.62, "r²SCAN-D4": 10.61, "B2GP-PLYP-D3(BJ)": 10.73}, "agreement": "They agree on its sign, and span 0.18 eV (2% of ωB97M-V's).", "of_which_eV": {"zero-point": -0.12, "spin–orbit": 0.0}, "dissociation_energy_of_Ti(OMe)3(SMe)⁺_into_these_in_ωB97M-V_eV": 3.01}, {"dissociative ionisation": "e⁻ + Ti(OMe)3(SMe) → Ti(OMe)2(SMe) + OCH3⁺ (rearranged) + 2 e⁻", "eV": {"ωB97M-V": 11.07, "PBE0-D3(BJ)": 11.27, "r²SCAN-D4": 11.59, "B2GP-PLYP-D3(BJ)": 11.44}, "agreement": "They agree on its sign, and span 0.52 eV (5% of ωB97M-V's).", "of_which_eV": {"zero-point": -0.05, "spin–orbit": 0.0}, "dissociation_energy_of_Ti(OMe)3(SMe)⁺_into_these_in_ωB97M-V_eV": 3.29}, {"dissociative attachment": "e⁻ + Ti(OMe)3(SMe) → Ti(OMe)2(SMe)⁻ + OCH3", "eV": {"ωB97M-V": 3.35, "PBE0-D3(BJ)": 3.39, "r²SCAN-D4": 3.73, "B2GP-PLYP-D3(BJ)": 3.9}, "agreement": "They agree on its sign, and span 0.55 eV (16% of ωB97M-V's).", "of_which_eV": {"zero-point": -0.26, "spin–orbit": 0.0}, "dissociation_energy_of_Ti(OMe)3(SMe)⁻_into_these_in_ωB97M-V_eV": 4.4}, {"dissociative attachment": "e⁻ + Ti(OMe)3(SMe) → Ti(OMe)2(SMe) + OCH3⁻", "eV": {"ωB97M-V": 2.43, "PBE0-D3(BJ)": 2.53, "r²SCAN-D4": 2.76, "B2GP-PLYP-D3(BJ)": 2.77}, "agreement": "They agree on its sign, and span 0.34 eV (14% of ωB97M-V's).", "of_which_eV": {"zero-point": -0.19, "spin–orbit": 0.0}, "dissociation_energy_of_Ti(OMe)3(SMe)⁻_into_these_in_ωB97M-V_eV": 3.49}, {"ion pair": "e⁻ + Ti(OMe)3(SMe) → Ti(OMe)2(SMe)⁺ + OCH3⁻ + e⁻", "eV": {"ωB97M-V": 9.33, "PBE0-D3(BJ)": 9.25, "r²SCAN-D4": 9.22, "B2GP-PLYP-D3(BJ)": 9.23}, "agreement": "They agree on its sign, and span 0.11 eV (1% of ωB97M-V's).", "of_which_eV": {"zero-point": -0.15, "spin–orbit": 0.0}}]}, {"parts": [{"species": "Ti(OMe)3", "name": "trimethoxotitanium", "spins": {"Ti(OMe)3": "doublet", "Ti(OMe)3⁺": "singlet", "Ti(OMe)3⁻": "singlet"}, "in_ωB97M-V_eV": {"adiabatic ionisation energy": 6.77, "adiabatic electron affinity": 0.06}}, {"species": "SMe", "name": "methanethiyl radical", "spins": {"SMe": "doublet", "SMe⁺": "singlet", "SMe⁻": "singlet"}, "in_ωB97M-V_eV": {"adiabatic ionisation energy, to SMe⁺ (rearranged)": 7.86, "adiabatic electron affinity": 1.8}, "notes": ["SMe⁺ has 1 stretched or broken C–H bond (2.25 Å) and 1 new S–H contact at a bonding distance (1.35 Å).", "In the search's def2-SVP, the lowest form with the neutral's bonds is a triplet 1.2 eV higher, which may not be a minimum."]}], "thresholds": [{"bond dissociation energy at 0 K": "Ti(OMe)3(SMe) → Ti(OMe)3 + SMe", "eV": {"ωB97M-V": 2.71, "PBE0-D3(BJ)": 2.82, "r²SCAN-D4": 3.05, "B2GP-PLYP-D3(BJ)": 3.03}, "agreement": "They agree on its sign, and span 0.34 eV (13% of ωB97M-V's).", "of_which_eV": {"zero-point": -0.13, "spin–orbit": -0.01}}, {"dissociative ionisation": "e⁻ + Ti(OMe)3(SMe) → Ti(OMe)3⁺ + SMe + 2 e⁻", "eV": {"ωB97M-V": 9.48, "PBE0-D3(BJ)": 9.45, "r²SCAN-D4": 9.46, "B2GP-PLYP-D3(BJ)": 9.46}, "agreement": "They agree on its sign, and span 0.03 eV (0% of ωB97M-V's).", "of_which_eV": {"zero-point": -0.07, "spin–orbit": -0.01}, "dissociation_energy_of_Ti(OMe)3(SMe)⁺_into_these_in_ωB97M-V_eV": 1.7}, {"dissociative ionisation": "e⁻ + Ti(OMe)3(SMe) → Ti(OMe)3 + SMe⁺ (rearranged) + 2 e⁻", "eV": {"ωB97M-V": 10.57, "PBE0-D3(BJ)": 10.82, "r²SCAN-D4": 11.04, "B2GP-PLYP-D3(BJ)": 10.94}, "agreement": "They agree on its sign, and span 0.47 eV (4% of ωB97M-V's).", "of_which_eV": {"zero-point": -0.14, "spin–orbit": 0.0}, "dissociation_energy_of_Ti(OMe)3(SMe)⁺_into_these_in_ωB97M-V_eV": 2.79}, {"dissociative attachment": "e⁻ + Ti(OMe)3(SMe) → Ti(OMe)3⁻ + SMe", "eV": {"ωB97M-V": 2.65, "PBE0-D3(BJ)": 2.91, "r²SCAN-D4": 3.1, "B2GP-PLYP-D3(BJ)": 3.07}, "agreement": "They agree on its sign, and span 0.45 eV (17% of ωB97M-V's).", "of_which_eV": {"zero-point": -0.2, "spin–orbit": -0.01}, "dissociation_energy_of_Ti(OMe)3(SMe)⁻_into_these_in_ωB97M-V_eV": 3.7}, {"dissociative attachment": "e⁻ + Ti(OMe)3(SMe) → Ti(OMe)3 + SMe⁻", "eV": {"ωB97M-V": 0.91, "PBE0-D3(BJ)": 1.13, "r²SCAN-D4": 1.35, "B2GP-PLYP-D3(BJ)": 1.31}, "agreement": "They agree on its sign, and span 0.44 eV (48% of ωB97M-V's).", "of_which_eV": {"zero-point": -0.12, "spin–orbit": 0.0}, "dissociation_energy_of_Ti(OMe)3(SMe)⁻_into_these_in_ωB97M-V_eV": 1.96}, {"ion pair": "e⁻ + Ti(OMe)3(SMe) → Ti(OMe)3⁺ + SMe⁻ + e⁻", "eV": {"ωB97M-V": 7.68, "PBE0-D3(BJ)": 7.76, "r²SCAN-D4": 7.76, "B2GP-PLYP-D3(BJ)": 7.73}, "agreement": "They agree on its sign, and span 0.08 eV (1% of ωB97M-V's).", "of_which_eV": {"zero-point": -0.06, "spin–orbit": 0.0}}]}], "notes": ["In ωB97M-V the lowest dissociative ionisation here is e⁻ + Ti(OMe)3(SMe) → Ti(OMe)3⁺ + SMe + 2 e⁻, at 9.48 eV. It's the lowest in the other methods too.", "In ωB97M-V the lowest dissociative attachment here is e⁻ + Ti(OMe)3(SMe) → Ti(OMe)3 + SMe⁻, at 0.91 eV. It's the lowest in the other methods too."]}, "structures": [{"species": "Ti(OMe)3(SMe)", "spin": "singlet", "in_ωB97X-D3(BJ)": {"parts": [{"part": "Ti", "count": 1, "Hirshfeld_charge_e": 0.56}, {"part": "OMe", "count": 2, "distances_Å": {"Ti–O": 1.785}, "Hirshfeld_charge_e": -0.14}, {"part": "OMe", "count": 1, "distances_Å": {"Ti–O": 1.773}, "Hirshfeld_charge_e": -0.12}, {"part": "SMe", "count": 1, "distances_Å": {"Ti–S": 2.298}, "Hirshfeld_charge_e": -0.15}], "angles_degrees": {"O–Ti–O": [108, 112, 114], "O–Ti–S": [106, 107, 109]}, "zero_point_energy_eV": 4.498, "atoms_Å": "Ti 0.000 0.000 0.000; C -1.559 2.467 -0.709; O -0.425 1.664 -0.486; H -1.956 2.838 0.252; H -2.353 1.897 -1.221; H -1.284 3.332 -1.336; C 2.821 0.445 -0.891; O 1.711 -0.283 -0.426; H 3.256 -0.055 -1.772; H 2.531 1.472 -1.174; H 3.593 0.499 -0.104; C -1.262 -2.463 -1.277; O -1.116 -1.202 -0.675; H -0.279 -2.913 -1.496; H -1.817 -3.135 -0.601; H -1.828 -2.366 -2.219; C 1.096 1.043 2.658; S -0.250 -0.124 2.281; H 0.971 1.396 3.692; H 1.066 1.919 1.993; H 2.073 0.550 2.566"}}, {"species": "Ti(OMe)3(SMe)⁺", "spin": "doublet", "⟨S²⟩_in_ωB97M-V": 0.75, "starts_relaxed": {"by the learned potential": 36, "by DFT": 2}, "in_ωB97X-D3(BJ)": {"parts": [{"part": "Ti", "count": 1, "Hirshfeld_charge_e": 0.66, "Hirshfeld_spin": 0.01}, {"part": "OMe", "count": 2, "distances_Å": {"Ti–O": 1.745}, "Hirshfeld_charge_e": -0.05, "Hirshfeld_spin": 0.02}, {"part": "OMe", "count": 1, "distances_Å": {"Ti–O": 1.733}, "Hirshfeld_charge_e": -0.03, "Hirshfeld_spin": 0.0}, {"part": "SMe", "count": 1, "distances_Å": {"Ti–S": 2.486}, "Hirshfeld_charge_e": 0.46, "Hirshfeld_spin": 0.95}], "angles_degrees": {"O–Ti–O": [115, 116], "O–Ti–S": [102, 104]}, "zero_point_energy_eV": 4.486, "atoms_Å": "Ti 0.000 0.000 0.000; C -1.822 2.490 -0.546; O -0.918 1.478 -0.135; H -2.196 3.017 0.345; H -2.668 2.039 -1.086; H -1.299 3.204 -1.199; C 2.999 0.198 -0.912; O 1.704 0.160 -0.338; H 3.104 -0.615 -1.646; H 3.155 1.169 -1.404; H 3.747 0.067 -0.115; C -1.328 -2.511 -1.347; O -0.765 -1.414 -0.645; H -0.551 -2.994 -1.958; H -1.726 -3.232 -0.617; H -2.144 -2.152 -1.991; C 0.823 1.124 2.974; S -0.004 -0.367 2.458; H 0.832 1.192 4.068; H 0.322 1.994 2.522; H 1.854 1.088 2.581"}}, {"species": "Ti(OMe)3(SMe)⁻", "spin": "doublet", "⟨S²⟩_in_ωB97M-V": 0.75, "starts_relaxed": {"by the learned potential": 36, "by DFT": 3}, "in_ωB97X-D3(BJ)": {"parts": [{"part": "Ti", "count": 1, "Hirshfeld_charge_e": 0.43, "Hirshfeld_spin": 0.88}, {"part": "OMe", "count": 2, "distances_Å": {"Ti–O": 1.885}, "Hirshfeld_charge_e": -0.34, "Hirshfeld_spin": 0.01}, {"part": "OMe", "count": 1, "distances_Å": {"Ti–O": 1.914}, "Hirshfeld_charge_e": -0.38, "Hirshfeld_spin": 0.05}, {"part": "SMe", "count": 1, "distances_Å": {"Ti–S": 2.388}, "Hirshfeld_charge_e": -0.36, "Hirshfeld_spin": 0.05}], "angles_degrees": {"O–Ti–O": [111, 117], "O–Ti–S": [104, 106]}, "zero_point_energy_eV": 4.4, "atoms_Å": "Ti 0.000 0.000 0.000; C -1.663 2.460 -0.070; O -0.431 1.826 -0.191; H -2.359 2.178 -0.889; H -1.544 3.564 -0.108; H -2.167 2.211 0.887; C 2.429 -1.673 0.376; O 1.827 -0.462 0.049; H 2.249 -2.450 -0.397; H 3.529 -1.555 0.470; H 2.053 -2.078 1.339; C -1.931 -2.033 -1.093; O -0.948 -1.068 -1.274; H -1.621 -3.015 -1.512; H -2.178 -2.200 -0.023; H -2.878 -1.752 -1.605; C 0.060 0.380 3.219; S -0.908 -0.681 2.101; H -0.239 0.204 4.266; H -0.102 1.444 2.986; H 1.137 0.169 3.126"}}], "run_times": ["ωB97X-D3(BJ) relaxations of a neutral species, with its vibrations, and its single points in four functionals and with spin–orbit coupling, and its ions at that structure, its Hartree–Fock orbitals and its dipole in small fields, in PySCF, 3 runs (16 to 21 atoms): 1,446 to 1,923 s each on 8 vCPUs (AMD EPYC).", "search over the ions' shapes, conformers and spins, with the learned potential OrbMol-v2, 5 runs (5 to 21 atoms): 27 to 110 s each on 4 vCPUs (AMD EPYC).", "ωB97X-D3(BJ) relaxations of a cation, with its vibrations, and its single points in four functionals and with spin–orbit coupling, in PySCF, 3 runs (16 to 21 atoms): 702 to 1,411 s each on 8 vCPUs (AMD EPYC, Intel Xeon).", "ωB97X-D3(BJ) relaxations of an anion, with its vibrations, and its single points in four functionals and with spin–orbit coupling, in PySCF, 3 runs (16 to 21 atoms): 1,359 to 2,533 s each on 8 vCPUs (AMD EPYC).", "search over shapes, conformers and spins, with the learned potential OrbMol-v2 (16 atoms): 39 s on 4 vCPUs (AMD EPYC).", "ωB97X-D3(BJ) relaxations of a neutral species, with its vibrations, and its single points in four functionals and with spin–orbit coupling, and its ions at that structure, its Hartree–Fock orbitals and its dipole in small fields, in PySCF, 2 runs (5 atoms): 64 to 114 s each on 4 vCPUs (AMD EPYC).", "ωB97X-D3(BJ) relaxations of a cation, with its vibrations, and its single points in four functionals and with spin–orbit coupling, in PySCF, 2 runs (5 atoms): 71 to 112 s each on 4 vCPUs (AMD EPYC).", "ωB97X-D3(BJ) relaxations of an anion, with its vibrations, and its single points in four functionals and with spin–orbit coupling, in PySCF, 2 runs (5 atoms): 70 to 72 s each on 4 vCPUs (AMD EPYC)."]}